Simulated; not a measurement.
{"formula": "Cu3Se2Cl2", "space_group": "P2/m", "property": "magnetic ground state among collinear orders", "method": {"name": "r²SCAN", "program": "dft", "known_error": "On metals with no moment on V to Ni or in an f shell in our tests, it told rightly whether a magnet has a net moment or is an antiferromagnet in 4 of 7, gave moments to 7 of 18 that have no magnetic order, and made weak magnets' moments several times too large. Its competing phases and elements may have used any of our builds. Put on one zero, their energies agreed within 0.13 meV per atom in nine of ten, but about one magnetic run in fifty ended in another state."}, "notes": ["The moments are spins alone, and a site's is that within a sphere whose radius is about 0.4 of its atom's shortest bond.", "A label such as Cu1 counts that element's sites, in the structure's order.", "r²SCAN binds monovalent Cu in halides too weakly against divalent Cu and the metal, by 0.3 to 0.5 eV for each Cu atom in our tests against measurement. So it makes the real CuCl, CuBr and CuI unstable, and halides with less Cu too stable."], "caution": "Some of these results are doubtful; see the notes after them.", "values": {"magnetic_order": "ferromagnetic", "kind_of_order_is_decided_in_this_method": false, "net_moment_μB_per_formula_unit": 0.33, "magnetisation_T": 0.028, "site_moments_μB": {"Cu1": 0.15}, "spin_polarisation_at_fermi_level_percent": -26, "list_of_orders": [{"order": "parallel spins", "energy_meV_per_magnetic_atom": 0}, {"order": "no moments", "energy_meV_per_magnetic_atom": 5.6}]}, "structure": {"cell": {"a": 6.032, "b": 3.833, "c": 6.525, "beta": 111.77}, "sites": [["Cu", "1a", 0, 0, 0], ["Cu", "2n", 0.3612, 0.5, 0.6617], ["Se", "2m", 0.3133, 0, 0.848], ["Cl", "2n", 0.2145, 0.5, 0.2835]], "relaxed_in": "r²SCAN", "starting_structure": "a calculated one from the Alexandria database"}, "ground_state": {"method": "r²SCAN", "program": "dft", "energy_above_hull_meV_per_atom": 29}, "notes_on_the_results": {"notes": ["By their coarse meshes of k-points, the list's energies can be several meV off.", "The polarisation is averaged over about 0.1 eV, and is negative since it favours the minority spin.", "The crystal's relaxation began in space group P-1 with 7 atoms in the primitive cell, and ended within 0.03 Å of the higher symmetry of space group P2/m.", "The magnetic order is undecided, since the lowest states are too close to rank with confidence. One of them has no moments, and the values are for another. DFT often gives a metal weak moments that the real one lacks, so this one's may not be real.", "No state is clearly lower than this one, of those found from eight collinear starts. The list's distances and energies, per magnetic atom, are from rougher runs with fewer k-points, on the structure relaxed from parallel spins. With the two compared states relaxed and with the full k-points, the best other state lies 3.0 meV per magnetic atom higher. One rougher run, whose opposed spins are slight within the atomic spheres, ended 0.1 meV per magnetic atom above parallel spins, and isn't counted among the other states. The atoms that count as magnetic here are 1/3 of the Cu."]}}